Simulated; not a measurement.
{"formula": "Ca2MgTeO6", "space_group": "C2/m", "property": "elastic stiffness", "method": {"name": "r²SCAN, from the stresses under strains of about 1% with the atoms relaxed, at 0 K", "program": "dft", "known_error": "In our tests of r²SCAN on semiconductors and insulators without moments, the bulk modulus was typically 6% from the measured one (167 crystals), and the shear modulus 4%, mostly too high (57)."}, "notes": ["The constants are the independent ones, in Voigt's notation, with x along a and y in the plane of a and b.", "The first three moduli are a polycrystal's, as Hill's means of Reuss's and Voigt's bounds, and they give the sound speeds and the Debye temperature. The hydrostatic bulk modulus is a single crystal's, in the limit of zero pressure. The minimum conductivity is Cahill's estimate of what vibrations alone would carry in the same solid fully disordered, at high temperature, and isn't the crystal's.", "An elastically stable crystal can still have unstable vibrations.", "The values leave out spin–orbit coupling.", "The remaining notes are on the crystal's structure and ground state.", "The gap in r²SCAN is typically 20 to 30% too narrow, by our tests."], "values": {"bulk_modulus_GPa": 139, "shear_modulus_GPa": 73.3, "young_modulus_GPa": 187, "poisson_ratio": 0.28, "elastically_stable": true, "elastic_constants_GPa": {"C11": 252, "C12": 70.1, "C13": 96.2, "C22": 260, "C23": 77.1, "C33": 263, "C44": 69.3, "C55": 79.1, "C66": 50.7, "C15": -15.2, "C25": -2.4, "C35": -20.3, "C46": -1.1}, "density_g_per_cm3": 4.65, "hydrostatic_bulk_modulus_GPa": 138, "bulk_modulus_bounds_GPa": [138, 140], "shear_modulus_bounds_GPa": [71.4, 75.2], "universal_anisotropy_index": 0.29, "bulk_over_shear_modulus": 1.9, "young_moduli_along_x_y_z_GPa": [208, 229, 213], "linear_compressibilities_along_x_y_z_per_TPa": [2.48, 2.52, 2.25], "longitudinal_sound_speed_km_per_s": 7.13, "transverse_sound_speed_km_per_s": 3.97, "mean_sound_speed_km_per_s": 4.42, "debye_temperature_K": 580, "minimum_lattice_thermal_conductivity_W_per_m_K": 1.6}, "structure": {"cell": {"a": 9.478, "b": 5.489, "c": 5.502, "beta": 125.11}, "sites": [["Ca", "4i", 0.249, 0, 0.7338], ["Mg", "2a", 0, 0, 0], ["Te", "2d", 0, 0.5, 0.5], ["O", "4i", 0.2618, 0, 0.1683], ["O", "8j", 0.0517, 0.2562, 0.3126]], "relaxed_in": "r²SCAN", "starting_structure": "a calculated one, made by putting other elements into a structure from the Materials Project or the Crystallography Open Database and relaxing it with the learned potential PET-OMat"}, "ground_state": {"method": "r²SCAN", "program": "dft", "energy_above_hull_meV_per_atom": 19, "magnetic_order": "none"}, "notes_on_the_results": {"notes": ["The remaining notes are on the crystal's structure and ground state.", "The crystal lies 19 meV per atom above another structure of this formula, one from Alexandria in space group P2_1/c."]}, "run_times": {"this_property": ["r²SCAN relaxation in a fixed cell for the elastic constants, 9 runs (10 atoms, 162 k-points): from 10 s (1 step) to 47 s (4 steps) on 4 vCPUs, summing to 3.8 min."]}}